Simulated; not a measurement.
{"formula": "Y2AuAl2", "space_group": "P4/mbm", "property": "Mössbauer parameters", "of": {"nucleus": "197Au"}, "method": {"name": "r²SCAN", "program": "dft", "known_error": "Those of linear gold(I) were 11 to 38% too small, and those of square-planar gold(III) up to 1.9 mm/s off, most of all where the measured one is near zero."}, "notes": ["Spin–orbit coupling is left out, which can move the gradients at and beside Au. In our tests it moved some heavy elements' by next to nothing, and Bi's in Bi₂Se₃ by over half.", "The line was fitted to shifts from −1.47 to +2.45 mm/s, so one outside that range may be further off."], "structure": {"cell": {"a": 6.858, "c": 4.685}, "sites": [["Y", "4g", 0.1701, 0.6701, 0], ["Au", "2b", 0, 0, 0.5], ["Al", "4h", 0.3643, 0.8643, 0.5]], "relaxed_in": "r²SCAN", "starting_structure": "a calculated one from the Alexandria database"}, "values": {"sites": {"Au": {"isomer_shift_mm_per_s": null, "quadrupole_splitting_mm_per_s": 0.35, "Vzz_1e21_V_per_m2": 3.29, "asymmetry": 0, "Vzz_axis": "along c"}}}, "ground_state": {"method": "r²SCAN", "program": "dft", "energy_above_hull_meV_per_atom": 85, "magnetic_order": "none"}, "notes_on_the_results": {"notes": ["The parameters are for atoms at rest. Velocities are for the γ ray of 77.3 keV. The splitting has the sign of eQVzz, for the ground level's tabulated quadrupole moment Q of +547 mb (Stone, IAEA, INDC(NDS)-0833, 2021).", "At Au the isomer shift comes out as +3.46 mm/s.", "By Löwdin's projections in the DFT code, Au's d orbitals hold 9.54 electrons, and dxy + dx²−y² − (dxz + dyz)/2 − dz² is −0.10, with z along the axis of Vzz. These counts move charge from anions to cations, so they compare only between sites with like neighbours, and to about 0.03 electron. A positive imbalance makes Vzz more positive, but uneven p orbitals, which aren't counted, often outweigh it.", "The isomer shift is against a source in Pt, from the density at the nucleus by a straight line that is fitted to the measured shifts of 12 sites. It misses those by nearly a fifth of their range, so the shift isn't given as a value.", "The remaining notes are on the crystal's structure and ground state.", "Another structure of this formula, one from Alexandria in space group C2/m, lies 61 meV per atom below the crystal."]}, "run_times": {"this_property": ["r²SCAN single point with electric field gradients (10 atoms, 1,782 k-points): 59 s on 4 vCPUs (Intel Xeon).", "r²SCAN single point with electric field gradients on a coarser k-mesh as a check (10 atoms, 882 k-points): 26 s on 4 vCPUs (Intel Xeon).", "r²SCAN single point (10 atoms, 400 k-points): 69 s on 4 vCPUs (Intel Xeon).", "Together these used 10 vCPU-minutes."]}}